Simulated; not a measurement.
{"formula": "CsSrCrF6", "space_group": "Imma", "property": "orbital make-up of the electronic states", "method": {"name": "r²SCAN+U (U = 1 eV on Cr), with Löwdin's projections of the states", "program": "our DFT code", "known_error": "In our tests on eleven compounds of Cr to Ni, VASP's U, which acts on other orbitals than our DFT code's, gave the d states 1 to 9 points more of the valence edge, in one made the lowest empty state another band's, and moved the d states' centre up by up to 0.4 eV and the anion's p down by up to 0.6 in the five where those were compared, while another choice of orbitals often changes a share by 10 to 60% of itself."}, "notes": ["Our DFT code projects the states on free atoms' orbitals, made orthogonal by Löwdin's method, and our own script averages over energy, so counts and shares are approximate.", "A shell's centre is the mean energy of the middle 80% of its filled states, over all its element's atoms, and its marks are the means around their 10% and 90% points. Its count includes its share of the bonds, so a formally empty shell has one too.", "What a shell has below the lowest energy that is counted, as in the 2s bands of N, O and F, is left out, so its count can be short.", "Energies are from the valence-band top, and states are counted down to −12 eV, or −17 for Cs 5p. A shell may have gaps between its marks, so its centre is a mean and needn't be a level. Weight in a distant band can pull a mark far out, and the centre too.", "The U lowers the filled states of the shell that it acts on and raises the empty ones, so these figures depend on its size.", "The shares of the highest filled and the lowest empty state are means over any states that are degenerate with them. Those within 0.3 eV can differ, since a flatter band nearby can outweigh that state.", "The rest of the states lies in shells that aren't named, such as most elements' outer s, or in no orbital, as between the atoms. Most metals' empty p shells aren't projected on, so their neighbours' counts and shares take in part of that weight.", "The empty d shell of Sr is projected on for the shares, and not for the counts.", "The empty d shell of Cs isn't projected on, so the other atoms' shares take in part of that weight.", "The d shell of Sr is wide enough to take in part of the neighbours' states, so its weight in the filled states can be too high.", "These states are calculated without spin–orbit coupling, which would split Cs 5p.", "The remaining notes are on the crystal's structure and ground state.", "In our tests on five chlorides and bromides, the gap in r²SCAN with a U was up to 1.5 eV too narrow. We have tested no fluoride, whose gap may be several eV too narrow.", "r²SCAN+U can choose the wrong magnetic order, or give one to a crystal that really has none."], "structure": {"cell": {"a": 7.473, "b": 8.133, "c": 10.342}, "sites": [["Cs", "4e", 0, 0.25, 0.6001], ["Sr", "4a", 0, 0, 0], ["Cr", "4c", 0.25, 0.25, 0.25], ["F", "4e", 0, 0.25, 0.1983], ["F", "4e", 0, 0.25, 0.8863], ["F", "16j", 0.2234, 0.0846, 0.3782]], "relaxed_in": "r²SCAN+U (U = 1 eV on Cr)", "starting_structure": "a calculated one from the Alexandria database"}, "values": {"filled_shells": {"Cs 5p": {"electrons_per_atom": 6.0, "centre_eV": -5.99, "lower_mark_eV": -6.2, "upper_mark_eV": -4.7}, "Cr 3d": {"electrons_per_atom": 3.9, "centre_eV": -2.12, "lower_mark_eV": -5.4, "upper_mark_eV": 0.0}, "F 2p": {"electrons_per_atom": 5.7, "centre_eV": -3.26, "lower_mark_eV": -5.3, "upper_mark_eV": -2.1}}, "shares_within_0.3_eV_of_the_valence_band_top_percent": {"Cr 3d": 66, "F 2p": 30, "Sr 4d": 1, "the rest": 4}, "shares_within_0.3_eV_of_the_conduction_band_bottom_percent": {"Cr 3d": 79, "F 2p": 12, "the rest": 9}, "shares_of_the_highest_filled_state_percent": {"Cr 3d": 64, "F 2p": 31, "the rest": 4}, "shares_of_the_lowest_empty_state_percent": {"Cr 3d": 81, "F 2p": 9, "Sr 4d": 1, "the rest": 9}}, "ground_state": {"method": "r²SCAN+U", "program": "our DFT code", "energy_above_hull_meV_per_atom": 18, "magnetic_order": "antiferromagnetic"}, "notes_on_the_results": {"notes": ["The highest energy at which Cs 5p holds most of the states is −5.80 eV, with no empty range between that and the next filled states."]}, "run_times": {"this_property": ["Our DFT code, r²SCAN+U single point with density of states, 2 runs (18 atoms, 4×4×4 k-mesh, 9×9×9 k-mesh for the density of states, spin-polarised): 2.5 to 2.8 min each on 16 vCPUs (Intel Xeon).", "Of these, the runs added for the analysis of the shells (methods run: r²SCAN+U) used 39 vCPU-minutes.", "Of these, the runs added for the analysis of the band edges (methods run: r²SCAN+U) used 44 vCPU-minutes.", "A calculation may also rest on runs that weren't added for it."]}}